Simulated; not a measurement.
{"formula": "Si", "space_group": "Fd-3m", "property": "a dopant's or impurity's charge states, levels and formation energy", "of": {"defect": "Pd on Si's site"}, "series": ["Guests on Si's site in Si (Fd-3m)", "Pd on Si's site in different crystals"], "results": {"r²SCAN": {"method": {"name": "r²SCAN supercell at one k-point, searched from several starting structures in PBEsol, corrected for its size, and set against HSE06's band edges, with the energies of the states that are stable or nearly so from a larger supercell of 128 atoms at four k-points", "program": "VASP 6.6.1 for the supercells and the alignment of the band edges, and our DFT code for the host's permittivities, gap in HSE06 and competing phases, with our own scripts for the search, the relaxations and the size correction", "known_error": "As it's run here, against 33 measured levels of 4d and 5d metals on a site (21 in Si or Ge), this method was 0.18 eV off on average, or 14% of the gap (35% at worst), and mostly too high, where guessing mid-gap is 26% off. Any that it didn't find in the gap (5) count as at its edge. That passed our mark. The tests of the method as it's run here weren't blind: the calculation, and our rules for which values count, were refined after results on those cases had been seen, though nothing was fitted to them. Formation energies were checked only for 8 interstitial 3d metals in Si, and were 0.43 eV (16%) from measured ones on average, and mostly too low.", "formation_energies": "They are VASP's, all lowered by 0.01 eV, which is our DFT code's difference from it on single points at a charge of 0, each with its own elements. That is because VASP's PAW files here are lighter."}, "values": {"host_band_gap_in_HSE06_eV": 1.14, "stable_charges": [2, 1, 0, -1], "transition_levels": [{"charges": "+2/+1", "above_valence_band_eV": 0.02, "below_conduction_band_eV": 1.12}, {"charges": "+1/0", "above_valence_band_eV": 0.48, "below_conduction_band_eV": 0.66}, {"charges": "0/-1", "above_valence_band_eV": 0.95, "below_conduction_band_eV": 0.19}], "formation_energy_with_fermi_level_at_valence_band_top_eV": {"+2": 1.73, "+1": 1.75, "0": 2.24, "-1": 3.19, "-2": 4.58}, "formation_energy_with_fermi_level_in_mid_gap_eV": 2.24, "growth_for_these_energies": {"favours_the_defect": "most", "chemical_potentials_from_elements_at_0_K_eV": {"Pd": -1.02, "Si": 0.0}, "in_equilibrium_with": ["solid Pd₂Si from the Materials Project"]}, "unpaired_electrons": {"+2": 0, "+1": 1, "0": 0, "-1": 1}, "capture_of_a_carrier": {"check_of_the_relaxation_energy": {"method": "r²SCAN in VASP, on its own structures, corrected for each cell's size", "in_the_first_supercell_at_one_k_point_eV": 0.19, "in_128_atoms_with_four_k_points_eV": 0.03, "note": "With those four the defect's level is a partly filled band, which can hide a real Jahn–Teller distortion, so that cell's value may itself be too low."}, "doubt": "In r²SCAN a larger supercell with four k-points makes the relaxation energy 84% lower. With those four the defect's level is a partly filled band, which can hide a real Jahn–Teller distortion, so that cell's value may itself be too low. Neither cell's value is known to be right. This capture's own is the first cell's, so it and the distance, Huang–Rhys factor, barrier and emission that go with it can't be trusted. The zero-phonon line doesn't depend on it.", "charge_before": 1, "captures": "electron", "zero_phonon_line_eV": 0.66, "relaxation_energy_eV": 0.19, "mean_phonon_energy_meV": 33, "huang_rhys_factor": null, "classical_barrier_to_nonradiative_capture_eV": null, "emission_peak_if_radiative_eV": null, "emission_width_at_300_K_eV": null}}, "bader_charges": {"method": "Bader's partition of r²SCAN's density in our DFT code, on VASP's structures and spins, in units of e. They are usually much smaller than formal charges.", "doubt": "For this defect, or for many in silicon, our DFT code warned of the partition, or left some electrons in basins without a nucleus. So all these charges may be far off.", "by_the_cell's_charge": {"+2": {"guest": -0.82, "atom_that_it_replaces": 0.0, "nearest_neighbours": [{"element": "Si", "count": 4, "mean_charge": 0.12, "in_the_perfect_crystal": 0.0}]}, "+1": {"guest": -0.91, "atom_that_it_replaces": 0.0, "nearest_neighbours": [{"element": "Si", "count": 4, "mean_charge": 0.17, "in_the_perfect_crystal": 0.0}]}, "0": {"guest": -1.02, "atom_that_it_replaces": 0.0, "nearest_neighbours": [{"element": "Si", "count": 4, "mean_charge": 0.24, "in_the_perfect_crystal": 0.0}]}, "−1": {"guest": -1.19, "atom_that_it_replaces": 0.0, "nearest_neighbours": [{"element": "Si", "count": 4, "mean_charge": 0.41, "in_the_perfect_crystal": 0.0}]}}}, "second_code": {"method": "Our DFT code repeated the stable states in r²SCAN as single points on VASP's structures and spins, with its own PAW files and its own energies of the elements. It then searched each for a lower electronic state, with the spin free and the atoms held. The structures, the band edges, any change in a larger supercell and any hydrogen-like estimate are taken from the first calculation, so those aren't checked.", "levels_above_valence_band": {"(+2/+1)": {"VASP_eV": 0.02, "dft_eV": 0.02, "difference_as_percent_of_the_gap": 0.0}, "(+1/0)": {"VASP_eV": 0.48, "dft_eV": 0.47, "difference_as_percent_of_the_gap": -0.7}, "(0/−1)": {"VASP_eV": 0.95, "dft_eV": 0.94, "difference_as_percent_of_the_gap": -0.8}}, "formation_energy_from_the_elements_in_mid_gap": {"VASP_eV": 1.22, "dft_eV": 1.21, "difference_as_percent": -1.1}, "search_by_charge": {"+2": "It found no state more than 0.05 eV lower.", "+1": "It found no state more than 0.05 eV lower.", "0": "It found no state more than 0.05 eV lower.", "−1": "It found no state more than 0.05 eV lower."}}, "g0w0": {"method": "Our DFT code ran G₀W₀ from r²SCAN, without spin–orbit coupling, on the host's own cell, with a k-mesh of 5×5×5, and on the defect's closed shells, with the supercell's 54 sites and one k-point. A closed shell's quasiparticle gives the level with the atoms held, and our own code corrects that for the cell's size, taking its charge as a point. VASP's energy of the relaxation that follows is added where an electron leaves, and subtracted where one arrives. A level that takes several electrons at once is the mean of its steps. These levels weren't converged in the cell's size or checked against measurements, and a d or f level can depend strongly on the functional from which G₀W₀ starts.", "host's_gap_eV": 1.29, "levels": {"(+2/+1)": {"r²SCAN's_level_as_percent_of_HSE06's_gap": 2, "G₀W₀'s_level_above_its_valence_band_eV": -0.03, "as_percent_of_its_gap": -2, "steps": [{"from_charge": 2, "to_charge": 1, "G₀W₀'s_level_with_the_atoms_held_eV": -0.11, "r²SCAN's_relaxation_energy_eV": 0.14, "change_in_a_larger_supercell_eV": 0.23}]}, "(+1/0)": {"r²SCAN's_level_as_percent_of_HSE06's_gap": 42, "G₀W₀'s_level_above_its_valence_band_eV": 0.55, "as_percent_of_its_gap": 43, "steps": [{"from_charge": 0, "to_charge": 1, "G₀W₀'s_level_with_the_atoms_held_eV": 0.14, "r²SCAN's_relaxation_energy_eV": 0.18, "change_in_a_larger_supercell_eV": 0.23}]}, "(0/−1)": {"r²SCAN's_level_as_percent_of_HSE06's_gap": 83, "G₀W₀'s_level_above_its_valence_band_eV": 0.96, "as_percent_of_its_gap": 74, "steps": [{"from_charge": 0, "to_charge": -1, "G₀W₀'s_level_with_the_atoms_held_eV": 1.23, "r²SCAN's_relaxation_energy_eV": 0.16, "change_in_a_larger_supercell_eV": -0.1}]}}}}, "HSE06": {"method": {"name": "HSE06 supercell at one k-point, with the atoms relaxed from where r²SCAN left them after a search in PBEsol, and corrected for its size, with r²SCAN's changes of energy in a larger supercell of 128 atoms at four k-points", "program": "Our DFT code, after the semilocal runs in VASP 6.6.1, with our own scripts for the search, the relaxations and the size correction", "known_error": "As it's run here, against 33 measured levels of 4d and 5d metals on a site (21 in Si or Ge), this method was 0.12 eV off on average, or 10% of the gap (32% at worst), and mostly too high, where guessing mid-gap is 26% off. Any that it didn't find in the gap (6) count as at its edge. That passed our mark. The tests of the method as it's run here weren't blind: the calculation, and our rules for which values count, were refined after results on those cases had been seen, though nothing was fitted to them."}, "values": {"host_band_gap_eV": 1.14, "stable_charges": [1, 0, -1], "transition_levels": [{"charges": "+1/0", "above_valence_band_eV": 0.38, "below_conduction_band_eV": 0.77}, {"charges": "0/-1", "above_valence_band_eV": 0.89, "below_conduction_band_eV": 0.26}], "capture_of_a_carrier": {"check_of_the_relaxation_energy": {"method": "r²SCAN in VASP, on its own structures, corrected for each cell's size", "in_the_first_supercell_at_one_k_point_eV": 0.19, "in_128_atoms_with_four_k_points_eV": 0.03, "note": "With those four the defect's level is a partly filled band, which can hide a real Jahn–Teller distortion, so that cell's value may itself be too low."}, "doubt": "In r²SCAN a larger supercell with four k-points makes the relaxation energy 84% lower. With those four the defect's level is a partly filled band, which can hide a real Jahn–Teller distortion, so that cell's value may itself be too low. Neither cell's value is known to be right. This capture's own is the first cell's, so it and the distance, Huang–Rhys factor, barrier and emission that go with it can't be trusted. The zero-phonon line doesn't depend on it.", "charge_before": 1, "captures": "electron", "zero_phonon_line_eV": 0.77, "relaxation_energy_eV": 0.21, "mean_phonon_energy_meV": 31, "huang_rhys_factor": null, "classical_barrier_to_nonradiative_capture_eV": null, "emission_peak_if_radiative_eV": null, "emission_width_at_300_K_eV": null}}}, "DD-RSH-CAM": {"method": {"name": "DD-RSH-CAM supercell at one k-point, with the atoms relaxed from where r²SCAN left them after a search in PBEsol, and corrected for its size, with r²SCAN's changes of energy in a larger supercell of 128 atoms at four k-points", "program": "Our DFT code, after the semilocal runs in VASP 6.6.1, with our own scripts for the search, the relaxations and the size correction", "known_error": "As it's run here, against 31 measured levels of 4d and 5d metals on a site (21 in Si or Ge), this method was 0.17 eV off on average, or 13% of the gap (32% at worst), and mostly too high, where guessing mid-gap is 25% off. Any that it didn't find in the gap (6) count as at its edge. That passed our mark. It gave no value for 2 more. The tests of the method as it's run here weren't blind: the calculation, and our rules for which values count, were refined after results on those cases had been seen, though nothing was fitted to them."}, "values": {"host_band_gap_eV": 1.09, "stable_charges": [1, 0, -1], "transition_levels": [{"charges": "+1/0", "above_valence_band_eV": 0.39, "below_conduction_band_eV": 0.7}, {"charges": "0/-1", "above_valence_band_eV": 0.89, "below_conduction_band_eV": 0.2}], "capture_of_a_carrier": {"check_of_the_relaxation_energy": {"method": "r²SCAN in VASP, on its own structures, corrected for each cell's size", "in_the_first_supercell_at_one_k_point_eV": 0.19, "in_128_atoms_with_four_k_points_eV": 0.03, "note": "With those four the defect's level is a partly filled band, which can hide a real Jahn–Teller distortion, so that cell's value may itself be too low."}, "doubt": "In r²SCAN a larger supercell with four k-points makes the relaxation energy 84% lower. With those four the defect's level is a partly filled band, which can hide a real Jahn–Teller distortion, so that cell's value may itself be too low. Neither cell's value is known to be right. This capture's own is the first cell's, so it and the distance, Huang–Rhys factor, barrier and emission that go with it can't be trusted. The zero-phonon line doesn't depend on it.", "charge_before": 1, "captures": "electron", "zero_phonon_line_eV": 0.7, "relaxation_energy_eV": 0.2, "mean_phonon_energy_meV": 31, "huang_rhys_factor": null, "classical_barrier_to_nonradiative_capture_eV": null, "emission_peak_if_radiative_eV": null, "emission_width_at_300_K_eV": null}}}}, "agreement": "The functionals r²SCAN, HSE06 and DD-RSH-CAM agree that this defect can turn positive (a donor level) or negative (an acceptor level), but not on its charges: in r²SCAN it is stable at a charge of +2, +1, 0 and −1; in HSE06 and DD-RSH-CAM at +1, 0 and −1. A level counts here however deep it is, and needn't dope the crystal. Of the levels that can be compared, (+1/0) differs most: r²SCAN, HSE06 and DD-RSH-CAM put it 42%, 33% and 36% of the way up their gaps, and differ by 9% of the gap. These results aren't independent: the hybrids start from r²SCAN's structures and spins, or from each other's, and try no other charge, and r²SCAN takes HSE06's band edges.", "formation_energy_from_the_elements_in_mid_gap": {"about": "The guest comes from its element at 0 K, and any atom that it replaces returns to its own, so no compound limits their chemical potentials. The Fermi level is in the middle of HSE06's gap, and each method has its own lowest charge there. The elements have r²SCAN's structures and magnetic orders in each method, but for weak moments and moves worth under 0.05 eV, and any change that r²SCAN found in a larger supercell is added in each. Unless it's noted otherwise, the r²SCAN and rev-vdW-DF2 values are VASP's, shifted by our DFT code's difference from it on single points in r²SCAN. The HSE06 value comes from the same code and supercells as its levels, with no dispersion forces. The rev-vdW-DF2 value comes from single points in VASP on r²SCAN's structures and spins, at each charge within 0.5 eV of the lowest in r²SCAN. HSE06's and rev-vdW-DF2's formation energies haven't been checked against measurements. HSE06's value rests on elemental Pd, and a hybrid is poorly suited to a metal with partly filled d bands.", "r²SCAN": {"program": "VASP, shifted towards our DFT code", "charge": 0, "energy_eV": 1.21}, "HSE06": {"program": "our DFT code", "charge": 0, "energy_eV": 1.21, "by_charge_with_fermi_level_at_valence_band_top_eV": {"+1": 0.83, "0": 1.21, "−1": 2.09}}, "rev-vdW-DF2": {"program": "VASP, shifted towards our DFT code", "charge": 0, "energy_eV": 1.1}, "agreement": {"on_the_sign": "they agree", "spread_eV": 0.11, "spread_as_percent_of_the_mean_size": 9}}, "explaining_quantities": {"about": "These are for the first supercell, and the charges that came out stable, except those whose energy is only an estimate. Each functional relaxes from the last one's structure, and stops once it's predicted to gain under 8 meV more (16 in r²SCAN, after its first step), so distances may be a few hundredths of an Å off its own minimum, or still the last one's. One k-point can split bonds that should be equal, by as much as 6% for a soft centre in a narrow gap, and so a splitting of that size doesn't show a real distortion. A guest's move off its site may be false too. Orbitals are Kohn–Sham ones at the supercell's one k-point, which misses the band edges, and count from that functional's own valence-band top with no correction for the cell's charge, so they aren't transition levels. The nearest atoms needn't all be bonded.", "host_band_edges_on_r²SCAN's_structure_with_the_mean_potentials_aligned": {"r²SCAN": {"valence_band_top_eV": 0.0, "conduction_band_bottom_eV": 0.79}, "HSE06": {"valence_band_top_eV": -0.26, "conduction_band_bottom_eV": 0.88}}, "host_static_permittivity_in_r²SCAN_principal_values": [11.7, 11.7, 11.7], "r²SCAN": {"moments_and_shares": "within VASP's atomic spheres", "nearest_atoms_of_the_replaced_atom_Å": {"Si": [2.35, 2.35, 2.36, 2.36]}, "by_charge": {"+2": {"nearest_atoms_Å": {"Si": [2.41, 2.41, 2.42, 2.42]}, "guest_off_its_site_Å": 0.07, "largest_move_of_a_host_atom_Å": 0.11, "the_cell's_moment_μB": 0, "highest_filled_orbital": {"eV": -0.41, "percent_on_the_guest": 6}, "lowest_empty_orbital": {"eV": 0.02, "percent_on_the_guest": 38}}, "+1": {"nearest_atoms_Å": {"Si": [2.37, 2.38, 2.4, 2.4]}, "guest_off_its_site_Å": 0.08, "largest_move_of_a_host_atom_Å": 0.11, "the_cell's_moment_μB": 1, "moment_on_the_guest_μB": 0.17, "highest_filled_orbital": {"eV": -0.22, "percent_on_the_guest": 35}, "lowest_empty_orbital": {"eV": 0.28, "percent_on_the_guest": 39}}, "0": {"nearest_atoms_Å": {"Si": [2.32, 2.33, 2.38, 2.39]}, "guest_off_its_site_Å": 0.24, "largest_move_of_a_host_atom_Å": 0.24, "the_cell's_moment_μB": 0, "highest_filled_orbital": {"eV": -0.04, "percent_on_the_guest": 33}, "lowest_empty_orbital": {"eV": 0.8, "percent_on_the_guest": 39}}, "-1": {"no_atom_moved_in_this_functional": true, "nearest_atoms_Å": {"Si": [2.31, 2.31, 2.33, 2.33]}, "guest_off_its_site_Å": 0.2, "largest_move_of_a_host_atom_Å": 0.17, "the_cell's_moment_μB": 1, "moment_on_the_guest_μB": 0.19, "highest_filled_orbital": {"eV": 0.54, "percent_on_the_guest": 39}, "lowest_empty_orbital": {"eV": 0.9, "percent_on_the_guest": 40}}}}, "HSE06": {"moments_and_shares": "Hirshfeld's and Voronoi's, in our DFT code", "nearest_atoms_of_the_replaced_atom_Å": {"Si": [2.35, 2.35, 2.36, 2.36]}, "by_charge": {"+1": {"no_atom_moved_in_this_functional": true, "nearest_atoms_Å": {"Si": [2.37, 2.38, 2.4, 2.4]}, "guest_off_its_site_Å": 0.08, "largest_move_of_a_host_atom_Å": 0.11, "the_cell's_moment_μB": 1, "moment_on_the_guest_μB": 0.21, "highest_filled_orbital": {"eV": -0.23, "percent_on_the_guest": 17}, "lowest_empty_orbital": {"eV": 0.64, "percent_on_the_guest": 20}}, "0": {"nearest_atoms_Å": {"Si": [2.32, 2.33, 2.39, 2.39]}, "guest_off_its_site_Å": 0.26, "largest_move_of_a_host_atom_Å": 0.26, "the_cell's_moment_μB": 0, "highest_filled_orbital": {"eV": -0.09, "percent_on_the_guest": 15}, "lowest_empty_orbital": {"eV": 1.17, "percent_on_the_guest": 20}}, "-1": {"nearest_atoms_Å": {"Si": [2.32, 2.33, 2.34, 2.34]}, "guest_off_its_site_Å": 0.2, "largest_move_of_a_host_atom_Å": 0.16, "the_cell's_moment_μB": 1, "moment_on_the_guest_μB": 0.24, "highest_filled_orbital": {"eV": 0.56, "percent_on_the_guest": 20}, "lowest_empty_orbital": {"eV": 1.3, "percent_on_the_guest": 20}}}}, "DD-RSH-CAM": {"moments_and_shares": "Hirshfeld's and Voronoi's, in our DFT code", "nearest_atoms_of_the_replaced_atom_Å": {"Si": [2.35, 2.35, 2.36, 2.36]}, "by_charge": {"+1": {"no_atom_moved_in_this_functional": true, "nearest_atoms_Å": {"Si": [2.37, 2.38, 2.4, 2.4]}, "guest_off_its_site_Å": 0.08, "largest_move_of_a_host_atom_Å": 0.11, "the_cell's_moment_μB": 1, "moment_on_the_guest_μB": 0.2, "highest_filled_orbital": {"eV": -0.21, "percent_on_the_guest": 17}, "lowest_empty_orbital": {"eV": 0.65, "percent_on_the_guest": 19}}, "0": {"nearest_atoms_Å": {"Si": [2.31, 2.33, 2.38, 2.38]}, "guest_off_its_site_Å": 0.26, "largest_move_of_a_host_atom_Å": 0.26, "the_cell's_moment_μB": 0, "highest_filled_orbital": {"eV": -0.08, "percent_on_the_guest": 15}, "lowest_empty_orbital": {"eV": 1.17, "percent_on_the_guest": 19}}, "-1": {"nearest_atoms_Å": {"Si": [2.32, 2.32, 2.33, 2.34]}, "guest_off_its_site_Å": 0.2, "largest_move_of_a_host_atom_Å": 0.16, "the_cell's_moment_μB": 1, "moment_on_the_guest_μB": 0.23, "highest_filled_orbital": {"eV": 0.56, "percent_on_the_guest": 18}, "lowest_empty_orbital": {"eV": 1.28, "percent_on_the_guest": 19}}}}}, "structure": {"host": {"relaxed_in": "r²SCAN", "relaxed_by": "our DFT code", "origin_choice": 2, "cell": {"a": 5.444}, "sites": [["Si", "8a", 0.125, 0.125, 0.125]], "starting_structure": "a measured one from the Crystallography Open Database"}, "defect_in_r²SCAN": {"supercell_vectors_Å": [[8.167, -8.167, 0.0], [8.167, 0.0, 8.167], [0.0, -8.167, 8.167]], "the_16_nearest_atoms_from_the_guest_by_charge_Å": {"+2": [["Si", 1.37, 1.36, -1.44], ["Si", -1.37, -1.36, -1.45], ["Si", 1.44, -1.41, 1.33], ["Si", -1.42, 1.43, 1.34], ["Si", -0.03, -2.73, 2.66], ["Si", 0.04, 2.74, 2.66], ["Si", -2.74, -0.03, 2.66], ["Si", 2.75, 0.04, 2.66], ["Si", -2.72, -2.71, -0.06], ["Si", 2.73, 2.72, -0.06], ["Si", -2.74, 2.75, -0.12], ["Si", 2.75, -2.74, -0.12], ["Si", -0.04, 2.71, -2.79], ["Si", -2.71, 0.06, -2.8], ["Si", 0.05, -2.71, -2.8], ["Si", 2.72, -0.05, -2.79]], "+1": [["Si", -1.44, -1.43, -1.23], ["Si", 1.44, 1.43, -1.26], ["Si", -1.38, 1.35, 1.43], ["Si", 1.36, -1.38, 1.42], ["Si", -0.01, 2.72, -2.63], ["Si", 0.01, -2.72, -2.62], ["Si", -2.73, 0.0, -2.63], ["Si", 2.72, 0.0, -2.63], ["Si", -2.73, 2.72, 0.02], ["Si", 2.73, -2.73, 0.02], ["Si", 0.02, 2.72, 2.78], ["Si", 2.72, 0.01, 2.78], ["Si", 2.76, 2.75, 0.09], ["Si", -0.02, -2.73, 2.78], ["Si", -2.73, -0.02, 2.78], ["Si", -2.77, -2.77, 0.1]], "0": [["Si", -1.5, -1.48, -0.97], ["Si", 1.5, 1.48, -1.01], ["Si", -1.31, 1.29, 1.52], ["Si", 1.3, -1.3, 1.52], ["Si", -0.04, -2.72, -2.42], ["Si", -2.73, -0.04, -2.43], ["Si", 0.05, 2.73, -2.44], ["Si", 2.74, 0.05, -2.44], ["Si", -2.71, 2.71, 0.19], ["Si", 2.71, -2.71, 0.19], ["Si", 0.01, 2.7, 2.91], ["Si", -0.01, -2.7, 2.91], ["Si", 2.81, 2.8, 0.29], ["Si", 2.7, 0.01, 2.92], ["Si", -2.71, -0.01, 2.92], ["Si", -2.82, -2.82, 0.29]], "-1": [["Si", -1.45, -1.43, -1.08], ["Si", 1.44, 1.42, -1.11], ["Si", -1.27, 1.22, 1.52], ["Si", 1.24, -1.25, 1.52], ["Si", 0.06, 2.71, -2.51], ["Si", -0.06, -2.72, -2.5], ["Si", -2.73, -0.06, -2.51], ["Si", 2.72, 0.05, -2.51], ["Si", -2.68, 2.66, 0.18], ["Si", 2.66, -2.67, 0.18], ["Si", 2.76, 2.75, 0.2], ["Si", -2.78, -2.77, 0.21], ["Si", -0.01, 2.68, 2.89], ["Si", 2.69, -0.01, 2.9], ["Si", 0.0, -2.7, 2.9], ["Si", -2.71, -0.01, 2.9]]}}}, "notes": {"on all the methods": ["Charges from +2 to −4 were calculated, in a supercell of 54 atoms whose images lie 11.5 Å apart. There, at one mean-value k-point, away from Γ, VASP relaxed 45 defect structures with PBEsol, and then, with r²SCAN, the best at each charge that the defect held. A relaxation stops, often at its first step in the second functional, once it is predicted to gain under 4 meV more in the first or 8 meV in the second (16 after its first step), and that gain is counted. One that runs out of steps may have up to 50 meV left. The size correction (after Kumagai and Oba) uses a static permittivity of 11.7. Of the structures in PBEsol, 20 began from random distortions, at charges of +2, +1, 0, −1 and −2. Where PBEsol left other forms near the best there, the lowest few were relaxed in r²SCAN too. That stage found no clearly lower state that is counted.", "Only the nearest neighbours are listed, so longer bonds may be left out.", "Every value leaves out spin–orbit coupling, which in r²SCAN narrows the host's gap by 0.02 eV (2%).", "The host was relaxed with its symmetry kept. On a coarser k-mesh that both codes took, VASP's gap with the supercell's PAW files differs from our DFT code's in HSE06 by +0.010 eV (+0.9%), and in DD-RSH-CAM by +0.034 eV (+3.1%).", "DD-RSH-CAM's share of exact exchange comes from the electronic permittivity in r²SCAN, and wasn't made self-consistent. Fitted to the screening in the random-phase approximation on r²SCAN's bands, its inverse range is 1.23 Å⁻¹.", "The search can still miss a lower structure. In 91 settled defects of a random sample, twelve further random starting structures at each charge that they held lowered the least energy at some Fermi level by over 0.1 eV in 11, in r²SCAN's first supercell. The median of those falls was 0.4 eV (17% of the gap), and the largest 1.9 eV. Counting unstable charges too, 27 of 424 states fell by over 0.1 eV. This record's values include no such further random structures.", "To scale any error here, 0.1 eV is 8.8% of this crystal's gap in HSE06. The tests and other runs of ours that the methods' notes cite mostly used earlier builds of the programs."], "on r²SCAN": ["Aligned by the mean electrostatic potential, HSE06's valence-band top lies 0.26 eV below r²SCAN's, and its conduction-band bottom 0.09 eV above r²SCAN's, whose gap is 0.79 eV with the supercell's settings. Unless it is said below, a deep level stays put while those edges move, so its depth changes by that edge's shift.", "With r²SCAN, VASP also relaxed the states that are stable or nearly so in a larger supercell, of 128 atoms whose images lie 15.4 Å apart, and corrected them likewise. That changed their energies by −0.02 eV at +2, +0.21 eV at +1, +0.44 eV at 0, +0.34 eV at −1 and +0.31 eV at −2. In that cell they and the perfect crystal were last relaxed with four k-points in place of one, which by itself changed their energies by up to 0.23 eV. The results include those changes, while the structures and the relaxation that follows a capture are the first cell's. Any other charge takes the change of the nearest one that was repeated. Counting from the valence-band top, the first cell alone gave (+1/0) at 0.25 eV; (0/−1) at 1.05 eV. A still larger cell might move (+2/+1), (+1/0), (0/−1) and the formation energy by up to as much again, either way.", "At a charge of −1, with one unpaired electron and 40% of the atoms' spin on one Pd, it has 4 Si at 2.32 Å, where Si had 4 Si at 2.36 Å. At a charge of 0, it has 4 Si at 2.32 to 2.39 Å, where Si had 4 Si at 2.36 Å. At a charge of +1, with one unpaired electron and 70% of the atoms' spin on one Pd and two Si, it has 4 Si at 2.37 to 2.40 Å, where Si had 4 Si at 2.36 Å. At a charge of +2, it has 4 Si at 2.42 Å, where Si had 4 Si at 2.36 Å.", "At a charge of +1 the defect can capture an electron from the conduction-band bottom, which frees 0.66 eV. The atoms then move, by 2.5 amu^½ Å in mass-weighted distance, and give 0.19 eV to phonons. By the forces that set off that motion, the phonons' mean energy is 33 meV. Any error in HSE06's gap passes into these energies. This isn't the light of a transition within Pd's own d or f shells, which wasn't calculated. In our tests of an earlier version of this method in GaN, emission peaks were 0.15 to 0.9 eV too low, or 4 to 26% of its gap. In r²SCAN a larger supercell with four k-points makes the relaxation energy 84% lower. With those four the defect's level is a partly filled band, which can hide a real Jahn–Teller distortion, so that cell's value may itself be too low. Neither cell's value is known to be right. This capture's own is the first cell's, so it and the distance, Huang–Rhys factor, barrier and emission that go with it can't be trusted. The zero-phonon line doesn't depend on it.", "Where Pd has a partly filled d or f shell, its levels are less sure, since r²SCAN misplaces such a shell. That near the valence-band top, and at so high a charge, (+2/+1) may not lie in the gap at all, given the error of the correction for the cell's size.", "The level (+2/+1) lies inside r²SCAN's own valence band, and would leave the gap if it moved with that edge to HSE06's.", "The chemical potentials rest on energies at 0 K in r²SCAN, by our DFT code, of the elements, the host and any competing phases, each relaxed within its symmetry and searched for lower magnetic states in small cells. Those phases were picked from lists of known and predicted crystals by earlier calculations and learned potentials' estimates, so one may have been missed. Unmeasured cells that seem to be only the host with a little of the guest weren't counted."], "on HSE06": ["Our DFT code then relaxed the perfect cell and six of the defect's structures in HSE06, on the same lattice. The perfect cell's atoms hardly moved. The valence-band top is the perfect cell's highest level, moved by HSE06's step from its k-point to the true top, and the gap of 1.1 eV is HSE06's by our DFT code.", "At each structure's end our DFT code searched for a lower electronic state, with the net spin free. The atoms were held in that search, so it can miss a state that is lower only once they have moved. For the states that count it found none more than 0.03 eV lower.", "With r²SCAN, VASP also relaxed the states that are stable or nearly so in a larger supercell, of 128 atoms whose images lie 15.4 Å apart, and corrected them likewise. That changed their energies by −0.02 eV at +2, +0.21 eV at +1, +0.44 eV at 0, +0.34 eV at −1 and +0.31 eV at −2. In that cell they and the perfect crystal were last relaxed with four k-points in place of one, which by itself changed their energies by up to 0.23 eV. HSE06 wasn't run in that cell, and its energies at those charges are given the same changes. A still larger cell might move a level by up to as much again, either way. Any other charge takes the change of the nearest one that was repeated.", "As the Fermi level rises through the gap, the defect's charge goes from +1 to 0, then −1. (+1/0) lies 0.38 eV above the valence-band top and 0.77 eV below the conduction-band bottom. (0/−1) lies 0.89 eV above the valence-band top and 0.26 eV below the conduction-band bottom.", "Counting from the valence-band top, the study from r²SCAN's energies, in the same gap, has (+2/+1) at 0.02 eV; (+1/0) at 0.48 eV; (0/−1) at 0.95 eV.", "At a charge of −1, with one unpaired electron and 36% of the atoms' spin on one Pd and one Si, it has 4 Si at 2.33 Å, where Si had 4 Si at 2.36 Å. At a charge of 0, it has 4 Si at 2.32 to 2.39 Å, where Si had 4 Si at 2.36 Å, and lies 0.3 Å off the site. At a charge of +1, with one unpaired electron and 56% of the atoms' spin on one Pd and two Si, it has 4 Si at 2.37 to 2.40 Å, where Si had 4 Si at 2.36 Å.", "The defect's own relaxation in HSE06 gained 0.01 eV at +2, 0.00 eV at +1, 0.00 eV at 0, 0.01 eV at −1 and 0.01 eV at −2.", "At a charge of +1 the defect can capture an electron from the conduction-band bottom, which frees 0.77 eV. The atoms then move, by 2.8 amu^½ Å in mass-weighted distance, and give 0.21 eV to phonons. By the forces that set off that motion, the phonons' mean energy is 31 meV. Any error in HSE06's gap passes into these energies. This isn't the light of a transition within Pd's own d or f shells, which wasn't calculated. This hybrid's light, as it's calculated here, wasn't checked against measurement. In r²SCAN a larger supercell with four k-points makes the relaxation energy 84% lower. With those four the defect's level is a partly filled band, which can hide a real Jahn–Teller distortion, so that cell's value may itself be too low. Neither cell's value is known to be right. This capture's own is the first cell's, so it and the distance, Huang–Rhys factor, barrier and emission that go with it can't be trusted. The zero-phonon line doesn't depend on it.", "Where Pd has a partly filled d or f shell, its levels are less sure, since its starting structures and spins come from semilocal functionals, and a hybrid too can misplace such a shell."], "on DD-RSH-CAM": ["Our DFT code then relaxed the perfect cell and six of the defect's structures in DD-RSH-CAM, on the same lattice. The perfect cell's atoms hardly moved. The valence-band top is the perfect cell's highest level, moved by DD-RSH-CAM's step from its k-point to the true top, and the gap of 1.1 eV is DD-RSH-CAM's by our DFT code. DD-RSH-CAM's share of exact exchange falls from 100% at short range to 8% at long range, which is the inverse of the crystal's electronic permittivity, and is half way between at 0.4 Å.", "At each structure's end our DFT code searched for a lower electronic state, with the net spin free. The atoms were held in that search, so it can miss a state that is lower only once they have moved. For the states that count it found none more than 0.03 eV lower.", "With r²SCAN, VASP also relaxed the states that are stable or nearly so in a larger supercell, of 128 atoms whose images lie 15.4 Å apart, and corrected them likewise. That changed their energies by −0.02 eV at +2, +0.21 eV at +1, +0.44 eV at 0, +0.34 eV at −1 and +0.31 eV at −2. In that cell they and the perfect crystal were last relaxed with four k-points in place of one, which by itself changed their energies by up to 0.23 eV. DD-RSH-CAM wasn't run in that cell, and its energies at those charges are given the same changes. A still larger cell might move a level by up to as much again, either way. Any other charge takes the change of the nearest one that was repeated.", "As the Fermi level rises through the gap, the defect's charge goes from +1 to 0, then −1. (+1/0) lies 0.39 eV above the valence-band top and 0.70 eV below the conduction-band bottom. (0/−1) lies 0.89 eV above the valence-band top and 0.20 eV below the conduction-band bottom.", "Counting from the valence-band top, the study from r²SCAN's energies, in HSE06's gap of 1.1 eV, has (+2/+1) at 0.02 eV; (+1/0) at 0.48 eV; (0/−1) at 0.95 eV. That puts (+2/+1) 1.12 eV, (+1/0) 0.66 eV and (0/−1) 0.19 eV below HSE06's conduction-band bottom.", "At a charge of −1, with one unpaired electron and 35% of the atoms' spin on one Pd and one Si, it has 4 Si at 2.33 Å, where Si had 4 Si at 2.36 Å. At a charge of 0, it has 4 Si at 2.31 to 2.38 Å, where Si had 4 Si at 2.36 Å, and lies 0.3 Å off the site. At a charge of +1, with one unpaired electron and 55% of the atoms' spin on one Pd and two Si, it has 4 Si at 2.37 to 2.40 Å, where Si had 4 Si at 2.36 Å.", "The defect's own relaxation in DD-RSH-CAM gained 0.01 eV at +2, 0.00 eV at +1, 0.00 eV at 0, 0.01 eV at −1 and 0.01 eV at −2.", "At a charge of +1 the defect can capture an electron from the conduction-band bottom, which frees 0.70 eV. The atoms then move, by 2.8 amu^½ Å in mass-weighted distance, and give 0.20 eV to phonons. By the forces that set off that motion, the phonons' mean energy is 31 meV. Any error in DD-RSH-CAM's gap passes into these energies. This isn't the light of a transition within Pd's own d or f shells, which wasn't calculated. This hybrid's light, as it's calculated here, wasn't checked against measurement. In r²SCAN a larger supercell with four k-points makes the relaxation energy 84% lower. With those four the defect's level is a partly filled band, which can hide a real Jahn–Teller distortion, so that cell's value may itself be too low. Neither cell's value is known to be right. This capture's own is the first cell's, so it and the distance, Huang–Rhys factor, barrier and emission that go with it can't be trusted. The zero-phonon line doesn't depend on it.", "Where Pd has a partly filled d or f shell, its levels are less sure, since its starting structures and spins come from semilocal functionals, and a hybrid too can misplace such a shell."]}, "run_times": ["HSE06 single point, with a search for lower states, in our DFT code, 2 runs (54 atoms): 50 to 86 s each on 8 vCPUs (AMD EPYC).", "HSE06 relaxation, with a search for lower states, in our DFT code, 3 runs (54 atoms): 32 to 605 s each on 8 vCPUs (AMD EPYC, Intel Xeon).", "HSE06 band edges of the host in our DFT code (2 atoms): 4 s on 16 vCPUs (AMD EPYC).", "HSE06 relaxation, with a search for lower states, in our DFT code, 3 runs (54 atoms): 17 to 19 s each on one H100.", "HSE06 relaxation, with a search for lower states, in our DFT code (54 atoms): 11 s on one H200.", "DD-RSH-CAM single point, with a search for lower states, in our DFT code, 2 runs (54 atoms): 83 to 209 s each on 8 vCPUs (AMD EPYC, Intel Xeon).", "DD-RSH-CAM relaxation, with a search for lower states, in our DFT code, 3 runs (54 atoms): 36 to 971 s each on 8 vCPUs (AMD EPYC, Intel Xeon).", "DD-RSH-CAM band edges of the host in our DFT code (2 atoms): 6 s on 16 vCPUs (AMD EPYC).", "DD-RSH-CAM relaxation, with a search for lower states, in our DFT code, 3 runs (54 atoms): 26 to 52 s each on one H200.", "DD-RSH-CAM relaxation, with a search for lower states, in our DFT code (54 atoms): 22 s on one H100.", "HSE06 single point of a reference in our DFT code, 2 runs (1 to 2 atoms): 9 to 12 s each on 8 vCPUs (AMD EPYC).", "r²SCAN single point, with a search for lower states, in our DFT code, 5 runs (54 atoms): 21 to 87 s each on 8 vCPUs (AMD EPYC, Intel Xeon).", "r²SCAN single point of a reference in our DFT code, 2 runs (1 to 2 atoms): 2 to 3 s each on 8 vCPUs (AMD EPYC).", "G₀W₀ of the host in our DFT code (2 atoms): 5 s on 16 vCPUs (AMD EPYC).", "G₀W₀ of a doped supercell in our DFT code, 2 runs (54 atoms): 32 to 40 s each on 16 vCPUs (AMD EPYC)."]}